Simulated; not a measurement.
{"formula": "Na4SnO4", "space_group": "P-1", "property": "elastic stiffness", "method": {"name": "r²SCAN, from the stresses under strains of about 1% with the atoms relaxed, at 0 K", "program": "dft", "known_error": "In our tests of r²SCAN on semiconductors and insulators without moments, the bulk modulus was typically 6% from the measured one (167 crystals), and the shear modulus 4%, mostly too high (57)."}, "notes": ["The constants are the independent ones, in Voigt's notation, with x along a and y in the plane of a and b.", "The first three moduli are a polycrystal's, as Hill's means of Reuss's and Voigt's bounds, and they give the sound speeds and the Debye temperature. The hydrostatic bulk modulus is a single crystal's, in the limit of zero pressure. The minimum conductivity is Cahill's estimate of what vibrations alone would carry in the same solid fully disordered, at high temperature, and isn't the crystal's.", "An elastically stable crystal can still have unstable vibrations.", "The values leave out spin–orbit coupling.", "The remaining notes are on the crystal's structure and ground state.", "The gap in r²SCAN is typically 20 to 30% too narrow, by our tests."], "structure": {"cell": {"a": 5.859, "b": 5.871, "c": 8.818, "alpha": 82.22, "beta": 71.16, "gamma": 68.53}, "sites": [["Na", "2i", 0.0195, 0.2644, 0.4359], ["Na", "2i", 0.112, 0.7205, 0.1956], ["Na", "2i", 0.255, 0.2433, 0.0076], ["Na", "2i", 0.4379, 0.2485, 0.596], ["Sn", "2i", 0.3405, 0.7212, 0.7648], ["O", "2i", 0.1244, 0.517, 0.8045], ["O", "2i", 0.2012, 0.986, 0.6201], ["O", "2i", 0.3221, 0.4797, 0.372], ["O", "2i", 0.3506, 0.8401, 0.9573]], "relaxed_in": "r²SCAN", "starting_structure": "a measured one from the Crystallography Open Database"}, "values": {"bulk_modulus_GPa": 53.7, "shear_modulus_GPa": 26.6, "young_modulus_GPa": 68.5, "poisson_ratio": 0.29, "elastically_stable": true, "elastic_constants_GPa": {"C11": 92.3, "C12": 32.8, "C13": 36.8, "C22": 98.6, "C23": 33.1, "C33": 89.4, "C44": 21.6, "C55": 24.8, "C66": 30.7, "C14": 2.9, "C15": 4.5, "C16": -2.6, "C24": 3.2, "C25": 0.0, "C26": 0.0, "C34": 2.9, "C35": -6.0, "C36": 2.0, "C45": 1.8, "C46": 0.4, "C56": 2.2}, "density_g_per_cm3": 3.42, "hydrostatic_bulk_modulus_GPa": 53.5, "bulk_modulus_bounds_GPa": [53.5, 54.0], "shear_modulus_bounds_GPa": [25.9, 27.3], "universal_anisotropy_index": 0.27, "bulk_over_shear_modulus": 2.02, "young_moduli_along_x_y_z_GPa": [70.6, 81.4, 67.3], "linear_compressibilities_along_x_y_z_per_TPa": [6.14, 5.98, 6.57], "longitudinal_sound_speed_km_per_s": 5.11, "transverse_sound_speed_km_per_s": 2.79, "mean_sound_speed_km_per_s": 3.11, "debye_temperature_K": 377, "minimum_lattice_thermal_conductivity_W_per_m_K": 0.99}, "ground_state": {"method": "r²SCAN", "program": "dft", "energy_above_hull_meV_per_atom": 26, "magnetic_order": "none"}, "run_times": {"this_property": ["r²SCAN relaxation in a fixed cell for the elastic constants, 3 runs (18 atoms, 75 k-points): from 3 s (1 step) to 3 s (4 steps) on one H100 GPU, summing to 9 s.", "r²SCAN relaxation in a fixed cell for the elastic constants, 10 runs (18 atoms, 75 k-points): from 9 s (3 steps) to 19 s (4 steps) on 16 vCPUs (AMD EPYC), summing to 2.5 min.", "Together these used 41 vCPU-minutes and 9 s of an H100."]}}